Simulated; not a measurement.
{"formula": "CaWO4", "space_group": "I4_1/a", "property": "the gap and the moments in a hybrid functional", "method": {"name": "a hybrid functional, starting from the crystal as relaxed in r²SCAN", "program": "dft", "settings": {"hybrid": "r2SCAN0"}, "run_in": "r²SCAN0", "as_run": ["The DFT code calculated the crystal as relaxed in r²SCAN, with no atom moved, in r²SCAN0, which has 25% exact exchange at every range, with the rest of exchange and correlation from r²SCAN."], "in_general": "Bands and any moments are made self-consistent in the hybrid from the ground state's magnetic order, with atoms held and without spin–orbit coupling. The less a crystal screens, the more exact exchange it needs. In our tests against 125 nonmagnetic solids' measured gaps, HSE06 was mostly nearer where PBE0 gave under 5 eV, which averaged 0.5 too wide. PBE0 was nearer above. Beyond 6.5 eV both fell short. The DFT code gives the levels and the moments, and our own scripts find the band edges among them."}, "notes": ["The DFT code calculated the crystal as relaxed in r²SCAN, with no atom moved, in r²SCAN0, which has 25% exact exchange at every range, with the rest of exchange and correlation from r²SCAN."], "values": {"band_gap_by_r²SCAN0_in_eV": 6.78}, "structure": {"origin_choice": 2, "cell": {"a": 5.241, "c": 11.345}, "sites": [["Ca", "4a", 0, 0.25, 0.125], ["W", "4b", 0, 0.25, 0.625], ["O", "16f", 0.1539, 0.0086, 0.7109]], "relaxed_in": "r²SCAN", "starting_structure": "a measured one from the Crystallography Open Database"}, "notes_on_the_results": {"notes": ["Band gap (r²SCAN0): 6.78 eV, direct, at Γ. r²SCAN's own gap is 4.60 eV, and direct."]}, "run_times": {"this_calculation": ["r²SCAN0 single point with band energies (12 atoms, 32 k-points, bands at 3 k-points): 13 s on 16 vCPUs (AMD EPYC)."]}}